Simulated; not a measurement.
{"property": "XPS core-level shifts at a defect", "host": "α-Al₂O₃", "formula": "Al2O3", "space_group": "R-3c", "defect": "La on a site of Al next to an interstitial H", "symbol": "La_Al–H_i(-1)", "charge": -1, "series": ["Core-level shifts of the host's atoms around a guest on a site of Al next to an interstitial H in α-Al₂O₃"], "method": "Every value is calculated by DFT, and not measured, in the plane-wave PAW program VASP 6.6.1. The cell has 190 sites, on a lattice from r²SCAN in our DFT code, with one mean-value k-point, a cutoff of 410 eV and the PAW files Al_GW, H, La and O. The start is the lowest state of this charge in an earlier search of many sites, shapes and spins, in r²SCAN and HSE06. Its relaxation is in the meta-GGA r²SCAN, as a closed shell. That state's bonds, charges and core levels are used to choose at most three atoms, within 5.5 Å of the defect. On that structure, r²SCAN, the screened hybrid HSE06 and the GGA PBEsol give each one's binding energy as the difference of two total energies (ΔSCF), without and with a whole core hole. Its electron leaves the cell, the valence electrons relax, and the atoms and the other core electrons are held. The hole has no spin, and there is no spin–orbit coupling. Such an energy holds a constant of the PAW file, so only its shift is given, from a reference in the same supercell. Our own code aligns each cell with the perfect one by its far atoms' core levels, and takes out the potential of a charged defect's images, as Kumagai and Oba's point charges (Phys. Rev. B 89, 195205) in the crystal's calculated static permittivity. Bader charges are from critic2, with the smooth valence density summed in the whole density's basins, so they can differ from all-electron ones. The warm-ups start from neutral atoms' density, which in a charged cell draws a harmless warning from VASP's mixer (BRMIX).", "definitions": "A positive shift is to a higher binding energy. It's that between two peaks of one sample, with one Fermi level, in the limit of few defects. A defect that moves the Fermi level also moves all the peaks together, which isn't counted. A charged defect's own potential is counted, with no screening by free carriers or by a nearby defect of the other sign. The initial-state part is from the Kohn–Sham core level in the ground state, and the screening part is the rest, which is negative where the electrons screen the hole better than at the reference. The final state is the one that an SCF with a closed shell reached, and there are no satellites, widths or intensities. Few atoms lie beside a dilute defect, so a shift doesn't show that its peak could be seen. A small v is a vacancy.", "lab_check": "This method missed its lab check, whose mark was a mean miss of 25%. On 36 shifts of a host's atom with one or two known bonds changed, r²SCAN's mean miss was 0.63 eV, or 56% of the measured shifts' mean size (59% in HSE06 and 52% in PBEsol). Of the 34 that were measured at 0.3 eV or more, it gave 33 the right sign and 1 almost no shift, but it gave the smaller shift of Si–H in silicon the wrong sign. All are lines of O, C, Si, Ge or As, so no metal's line was checked, and none was measured at a lone defect in a bulk crystal. They are of the same bond at a surface, at an interface or in a film, where its strain, screening and charge differ. Our shift was too large in 13 of the 14 where our defect was charged (mostly O–H), and too small in 15 of the 22 where it was neutral. On 6 shifts between two forms of a guest, mostly in heavily doped or implanted samples, r²SCAN's mean miss was 2.55 eV (89%), with every sign right. Most of that miss is from two shifts in SiO₂ between forms of opposite charge, which it made about 2.5 times too large.", "known_error": "In our tests in r²SCAN, a cell about twice as large moved 35 shifts at 16 charged defects by a mean 0.02 eV (1.5% of their mean size) and at most 0.08, and 12 shifts at 6 neutral ones by a mean 0.04 eV (6%) and at most 0.15, at a deep defect in silicon. A cutoff of 600 eV with harder PAW files for the light elements moved 20 shifts by a mean 0.01 eV (0.7%). Like atoms' core levels in the perfect cells differ by up to 0.04 eV, and mostly by under 0.01, so a shift of under 0.1 eV means little. Searching 61 defects again, with three times the random moves, found a lower state at 7 of their 183 stable charges (4%).", "notes": ["H has no core level.", "La's own line isn't given, as charge that falls into its 4f shell splits that line.", "In our tests on a few gas molecules, the frozen core of this PAW file for Al put two Al 2p shifts a mean 0.15 eV (12%) off all-electron ΔSCF's in PySCF."], "lines": [{"line": "Al 2p", "atom": "Al3", "which": "the Al whose bonds the defect changes most, or one of several such, which is on or near a site of its own, 1.7 Å from the nearest part of the defect", "neighbours_in_r²SCAN": "1 H at 1.70 Å and 6 O at 1.85 to 2.20 Å", "Bader_charge_in_r²SCAN_e": 2.5, "against": "the line of Al in the perfect crystal", "shift_eV": {"r²SCAN": -0.55, "HSE06": -0.5, "PBEsol": -0.56}, "agreement_between_methods": "The three methods agree on the sign. They span 0.06 eV, or 11% of their mean size.", "parts_in_r²SCAN_eV": {"initial_state": -0.34, "screening": -0.21}, "alignment_and_images_included_in_r²SCAN_eV": -0.15, "reference_sites_in_r²SCAN": [{"neighbours": "6 O at 1.86 to 1.97 Å", "Bader_charge_e": 2.51}]}, {"line": "O 1s", "atom": "O5", "which": "the O whose bonds the defect changes most, or one of several such, which is on or near a site of its own, 2.0 Å from the nearest part of the defect", "neighbours_in_r²SCAN": "3 Al at 1.74 to 1.91 Å, 1 La at 2.16 Å and 1 O at 2.27 Å", "Bader_charge_in_r²SCAN_e": -1.59, "against": "the line of O in the perfect crystal", "shift_eV": {"r²SCAN": -1.3, "HSE06": -1.25, "PBEsol": -1.23}, "agreement_between_methods": "The three methods agree on the sign. They span 0.07 eV, or 6% of their mean size.", "parts_in_r²SCAN_eV": {"initial_state": -1.2, "screening": -0.1}, "alignment_and_images_included_in_r²SCAN_eV": -0.15, "reference_sites_in_r²SCAN": [{"neighbours": "4 Al at 1.86 to 1.97 Å", "Bader_charge_e": -1.67}]}, {"line": "Al 2p", "atom": "Al17", "which": "of the Al at and around the defect, the one with the largest initial-state shift, which is on or near a site of its own, 3.4 Å from the nearest part of the defect", "neighbours_in_r²SCAN": "6 O at 1.74 to 2.14 Å", "Bader_charge_in_r²SCAN_e": 2.5, "against": "the line of Al in the perfect crystal", "shift_eV": {"r²SCAN": -0.69, "HSE06": -0.68, "PBEsol": -0.67}, "agreement_between_methods": "The three methods agree on the sign. They span 0.02 eV, or 3% of their mean size.", "parts_in_r²SCAN_eV": {"initial_state": -0.66, "screening": -0.03}, "alignment_and_images_included_in_r²SCAN_eV": -0.14, "reference_sites_in_r²SCAN": [{"neighbours": "6 O at 1.86 to 1.97 Å", "Bader_charge_e": 2.51}]}], "structure_in_r²SCAN": {"shape": "One La lies 0.46 Å from a 6-fold site of Al, with 8 O at 2.16 to 2.99 Å and 1 H at 2.48 Å. One H lies between the sites, with 2 Al at 1.70 to 1.73 Å and 1 O at 2.01 Å. Those two atoms are 2.48 Å apart.", "largest_force_eV_per_Å": 0.03, "triplet_above_the_closed_shell_at_this_structure_and_k_point_eV": 5.05, "nearest_and_most_shifted_atoms": {"columns": "atom, x, y and z (Å from the defect's middle), Bader charge (e), and initial-state shift (eV; Al 2p and O 1s) from its own site in the perfect crystal, or for one of the defect's own atoms from its reference", "rows": ["La1 -1.026 -0.613 0.332 +2.03 –", "H2 1.026 0.613 -0.331 -0.73 –", "Al3 1.217 0.679 -2.016 +2.50 -0.34", "Al4 1.360 0.775 1.362 +2.50 -0.25", "O5 1.023 -0.971 0.900 -1.59 -1.20", "O6 -0.596 0.786 -1.654 -1.62 -1.13", "O7 0.268 2.233 0.768 -1.67 -0.47", "O8 -2.069 1.229 0.746 -1.58 -0.76", "O9 -2.207 -2.395 0.748 -1.59 -0.68", "O10 2.299 -0.771 -1.462 -1.68 -0.50", "O11 2.042 2.257 -1.458 -1.68 -0.37", "O12 3.067 0.810 0.738 -1.67 -0.30", "O13 -0.253 -1.973 -1.506 -1.62 -0.73", "O14 -2.661 -0.740 -1.543 -1.63 -0.80", "Al15 -1.170 2.221 -0.648 +2.50 -0.41", "Al16 1.397 -2.126 -0.570 +2.51 -0.45", "Al17 1.392 -2.096 2.176 +2.50 -0.66", "O18 2.920 -2.188 0.681 -1.66 -0.89", "O19 0.550 2.000 -3.643 -1.67 -0.71", "O20 2.083 -0.604 3.005 -1.66 -0.78"]}, "primitive_cell_Å": ["-4.7596 0.0000 0.0000", "2.3798 -4.1219 0.0000", "-2.3798 1.3740 4.3321"], "supercell_matrix": [[-2, -3, -1], [0, 2, -1], [3, 0, -1]], "nearest_image_Å": 12.7}, "run_times": ["r²SCAN relaxation in VASP, with core levels and a triplet's single point (191 atoms): 649 s on 16 vCPUs (Intel Xeon).", "r²SCAN relaxation of the perfect cell in VASP, with core levels and Bader charges (190 atoms): 284 s on 16 vCPUs (AMD EPYC).", "r²SCAN single point in VASP, and its Bader charges in critic2, 2 runs (190 to 191 atoms): 226 to 586 s each on 16 vCPUs (AMD EPYC).", "r²SCAN single points without a core hole and with each, in VASP, from a semilocal warm-up, 3 runs (190 to 191 atoms): 305 to 521 s each on 16 vCPUs (AMD EPYC).", "HSE06 single point without a core hole, in VASP, from a semilocal warm-up, 2 runs (190 to 191 atoms): 979 to 1,313 s each on 16 vCPUs (AMD EPYC).", "HSE06 single point with a core hole, in VASP, from a semilocal warm-up, 5 runs (190 to 191 atoms): 1,025 to 1,912 s each on 16 vCPUs (AMD EPYC, Intel Xeon).", "PBEsol single points without a core hole and with each, in VASP, from a semilocal warm-up, 3 runs (190 to 191 atoms): 177 to 482 s each on 16 vCPUs (AMD EPYC).", "PBEsol single point without a core hole, in VASP, from a semilocal warm-up (190 atoms): 63 s on 16 vCPUs (Intel Xeon)."]}